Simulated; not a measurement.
{"material": "amorphous Hf₀.₇Ta₀.₃O₁.₈₄N₀.₂ on GaN", "family": "amorphous insulators on GaN and silicon carbide", "design": {"channel": "GaN", "host": "Hf", "guest": "Ta", "share": 0.3, "nitrogen": 0.1}, "what": "one periodic stack of amorphous Hf₀.₇Ta₀.₃O₁.₈₄N₀.₂ and GaN(0001), with two interfaces", "formula": "Ga120Hf24Ta10H18N128O70", "method": "Quenched from the melt with the learned potential PET-MAD, and partly relaxed in r²SCAN with the channel's inner planes held. The barriers use this stack's line-up, HSE06 edges for the channel, and dielectric-dependent PBE0 edges for the vibrating glass. The channel is two mirrored halves, whose backs are capped with hydrogen and face each other across a gap.", "check_against_measurements": {"summary": "Barriers for holes were compared with 18 photoemission values from three groups, mostly of simple oxides on GaN. A change of insulator within one group's values was 0.63 eV off, against 1.03 eV for predicting no change, but among the metal oxides alone it was hardly better than predicting no change. Barriers for electrons failed the same check (1.6 eV off, no better than no change), and oxynitrides, the interface's own dipole and the other properties are unchecked.", "properties": {"barrier for holes": {"bar": "missed, with an error in a change of 0.63 eV, where 0.5 was allowed and predicting no change gives 1.03", "least_change_taken_as_resolved": "0.65 eV"}}, "failed": {"barrier for electrons": "an error in a change of 1.63 eV, against a bar of 0.50 and 1.60 for predicting no change"}}, "known_limit": "Against 12 measured cases on GaN and SiC, ten of this method's conduction edges were within about 0.8 eV, as often high as low. MgO's was about 3 eV too low, and that of an oxide of Al and Ti 1.5 eV too high. So a change in the barrier for electrons between insulators was no better than predicting none.", "caveats": ["By our own rule, a cell is partly crystallised if its cations' strongest Bragg peak is over half a perfect crystal's. Glassy ones have 0.15 to 0.4 of it, and some lie between.", "The hybrid's gaps of these glasses can miss those of real films by about 2 eV either way. Silica's is 9.9 eV against a measured 8.9 (Afanas'ev and Stesmans, 2000), and MgO's barriers on GaN are 2.3 eV for holes and 0.1 for electrons, against a measured 1.2 and 2.8 (Supardan and colleagues, 2019)."], "against_photoemission": "This very pair wasn't compared. In the check's HfO₂ on GaN, the barrier for holes is 0.31 eV above the median of 2 series of measurements (whose values span 1.3 eV). Nitrogen moves the valence edge, and this design may miss by another amount.", "quench_ps": 13.8, "partly_crystallised": false, "strongest_bragg_peak_of_the_cations": 0.306, "barriers_ev": {"electrons": 1.225, "holes": 0.834}, "r2scan_gap_at_one_k_point_ev": 2.294, "largest_force_left_ev_angstrom": 0.072, "structure_from_learned_potential": {"lattice_angstrom": [[9.567, 5.524, 0.0], [-9.567, 5.524, 0.0], [0.0, 0.0, 44.205]], "sites_fractional": [["Ga", 0.9989, 0.5038, 0.6345], ["Ga", 0.1675, 0.8373, 0.6345], ["Ga", 0.005, 0.0084, 0.6337], ["Ga", 0.1679, 0.343, 0.6325], ["Ga", 0.3323, 0.6707, 0.6375], ["Ga", 0.3366, 0.1718, 0.6318], ["Ga", 0.5045, 0.5115, 0.6357], ["Ga", 0.6721, 0.8391, 0.634], ["Ga", 0.5022, 0.0077, 0.6331], ["Ga", 0.6725, 0.343, 0.6364], ["Ga", 0.8353, 0.6747, 0.636], ["Ga", 0.8334, 0.1735, 0.6326], ["N", 0.1674, 0.6694, 0.6207], ["N", 0.3349, 0.0035, 0.6188], ["N", 0.1702, 0.1758, 0.6191], ["N", 0.3376, 0.5086, 0.6206], ["N", 0.5016, 0.8376, 0.622], ["N", 0.5059, 0.3435, 0.6217], ["N", 0.6706, 0.6729, 0.6197], ["N", 0.8364, 0.007, 0.6194], ["N", 0.6673, 0.1753, 0.6196], ["N", 0.8346, 0.508, 0.6206], ["N", 0.001, 0.8391, 0.6206], ["N", 0.0, 0.3387, 0.6192], ["Ga", 0.1671, 0.6668, 0.5765], ["Ga", 0.3332, 0.9998, 0.5753], ["Ga", 0.1667, 0.1676, 0.5753], ["Ga", 0.3347, 0.5018, 0.5763], ["Ga", 0.4998, 0.8332, 0.5767], ["Ga", 0.5019, 0.3356, 0.5766], ["Ga", 0.6676, 0.6672, 0.576], ["Ga", 0.8337, 0.0006, 0.5756], ["Ga", 0.6667, 0.1683, 0.5757], ["Ga", 0.8333, 0.501, 0.5764], ["Ga", 0.9997, 0.8335, 0.5762], ["Ga", 0.9999, 0.3341, 0.5754], ["N", 0.0, 0.5, 0.5615], ["N", 0.1667, 0.8333, 0.5615], ["N", 0.0, 0.0, 0.5615], ["N", 0.1667, 0.3333, 0.5615], ["N", 0.3333, 0.6667, 0.5615], ["N", 0.3333, 0.1667, 0.5615], ["N", 0.5, 0.5, 0.5615], ["N", 0.6667, 0.8333, 0.5615], ["N", 0.5, 0.0, 0.5615], ["N", 0.6667, 0.3333, 0.5615], ["N", 0.8333, 0.6667, 0.5615], ["N", 0.8333, 0.1667, 0.5615], ["Ga", 0.0, 0.5, 0.5172], ["Ga", 0.1667, 0.8333, 0.5172], ["Ga", 0.0, 0.0, 0.5172], ["Ga", 0.1667, 0.3333, 0.5172], ["Ga", 0.3333, 0.6667, 0.5172], ["Ga", 0.3333, 0.1667, 0.5172], ["Ga", 0.5, 0.5, 0.5172], ["Ga", 0.6667, 0.8333, 0.5172], ["Ga", 0.5, 0.0, 0.5172], ["Ga", 0.6667, 0.3333, 0.5172], ["Ga", 0.8333, 0.6667, 0.5172], ["Ga", 0.8333, 0.1667, 0.5172], ["N", 0.1667, 0.6667, 0.5027], ["N", 0.3333, 1.0, 0.5027], ["N", 0.1667, 0.1667, 0.5027], ["N", 0.3333, 0.5, 0.5027], ["N", 0.5, 0.8333, 0.5027], ["N", 0.5, 0.3333, 0.5027], ["N", 0.6667, 0.6667, 0.5027], ["N", 0.8333, 1.0, 0.5027], ["N", 0.6667, 0.1667, 0.5027], ["N", 0.8333, 0.5, 0.5027], ["N", 0.0, 0.8333, 0.5027], ["N", 1.0, 0.3333, 0.5027], ["Ga", 0.1667, 0.6667, 0.4585], ["Ga", 0.3333, 1.0, 0.4585], ["Ga", 0.1667, 0.1667, 0.4585], ["Ga", 0.3333, 0.5, 0.4585], ["Ga", 0.5, 0.8333, 0.4585], ["Ga", 0.5, 0.3333, 0.4585], ["Ga", 0.6667, 0.6667, 0.4585], ["Ga", 0.8333, 1.0, 0.4585], ["Ga", 0.6667, 0.1667, 0.4585], ["Ga", 0.8333, 0.5, 0.4585], ["Ga", 0.0, 0.8333, 0.4585], ["Ga", 1.0, 0.3333, 0.4585], ["N", 0.0, 0.5, 0.444], ["N", 0.1667, 0.8333, 0.444], ["N", 0.0, 0.0, 0.444], ["N", 0.1667, 0.3333, 0.444], ["N", 0.3333, 0.6667, 0.444], ["N", 0.3333, 0.1667, 0.444], ["N", 0.5, 0.5, 0.444], ["N", 0.6667, 0.8333, 0.444], ["N", 0.5, 0.0, 0.444], ["N", 0.6667, 0.3333, 0.444], ["N", 0.8333, 0.6667, 0.444], ["N", 0.8333, 0.1667, 0.444], ["Ga", 0.0, 0.5, 0.3997], ["Ga", 0.1667, 0.8333, 0.3997], ["Ga", 0.0, 0.0, 0.3997], ["Ga", 0.1667, 0.3333, 0.3997], ["Ga", 0.3333, 0.6667, 0.3997], ["Ga", 0.3333, 0.1667, 0.3997], ["Ga", 0.5, 0.5, 0.3997], ["Ga", 0.6667, 0.8333, 0.3997], ["Ga", 0.5, 0.0, 0.3997], ["Ga", 0.6667, 0.3333, 0.3997], ["Ga", 0.8333, 0.6667, 0.3997], ["Ga", 0.8333, 0.1667, 0.3997], ["N", 0.1667, 0.6667, 0.3852], ["N", 0.3333, 1.0, 0.3852], ["N", 0.1667, 0.1667, 0.3852], ["N", 0.3333, 0.5, 0.3852], ["N", 0.5, 0.8333, 0.3852], ["N", 0.5, 0.3333, 0.3852], ["N", 0.6667, 0.6667, 0.3852], ["N", 0.8333, 1.0, 0.3852], ["N", 0.6667, 0.1667, 0.3852], ["N", 0.8333, 0.5, 0.3852], ["N", 0.0, 0.8333, 0.3852], ["N", 1.0, 0.3333, 0.3852], ["H", 0.3333, 1.0, 0.3622], ["H", 0.1667, 0.1667, 0.3622], ["H", 0.3333, 0.5, 0.3622], ["H", 0.5, 0.8333, 0.3622], ["H", 0.6667, 0.6667, 0.3622], ["H", 0.6667, 0.1667, 0.3622], ["H", 0.8333, 0.5, 0.3622], ["H", 0.0, 0.8333, 0.3622], ["H", 1.0, 0.3333, 0.3622], ["Ga", 0.9968, 0.4975, 0.9975], ["Ga", 0.1592, 0.8294, 0.9999], ["Ga", 0.9983, 0.9989, 0.0004], ["Ga", 0.1668, 0.3357, 0.9987], ["Ga", 0.3299, 0.665, 0.9999], ["Ga", 0.3243, 0.1599, 0.0006], ["Ga", 0.4989, 0.4934, 0.0], ["Ga", 0.663, 0.8275, 0.0051], ["Ga", 0.4975, 0.9951, 0.9996], ["Ga", 0.6605, 0.3234, 0.9997], ["Ga", 0.8281, 0.664, 0.9961], ["Ga", 0.8329, 0.1674, 0.0049], ["N", 0.1598, 0.6633, 0.0141], ["N", 0.3278, 0.995, 0.0142], ["N", 0.162, 0.167, 0.0144], ["N", 0.3354, 0.5002, 0.0141], ["N", 0.496, 0.8291, 0.0155], ["N", 0.4948, 0.3247, 0.0146], ["N", 0.6656, 0.6599, 0.0152], ["N", 0.8324, 0.998, 0.0158], ["N", 0.6617, 0.1608, 0.0157], ["N", 0.828, 0.4966, 0.0118], ["N", 0.9928, 0.8288, 0.0135], ["N", 0.0012, 0.3367, 0.0149], ["Ga", 0.1654, 0.666, 0.0583], ["Ga", 0.3326, 0.9993, 0.0585], ["Ga", 0.1662, 0.1673, 0.0586], ["Ga", 0.334, 0.5003, 0.0583], ["Ga", 0.4986, 0.8328, 0.0593], ["Ga", 0.4995, 0.3322, 0.0586], ["Ga", 0.6671, 0.6645, 0.059], ["Ga", 0.8341, 0.9999, 0.0597], ["Ga", 0.6651, 0.1659, 0.0594], ["Ga", 0.8331, 0.5001, 0.0573], ["Ga", 0.9986, 0.8321, 0.0582], ["Ga", 0.0018, 0.3355, 0.0588], ["N", 0.0, 0.5, 0.0732], ["N", 0.1667, 0.8333, 0.0732], ["N", 0.0, 0.0, 0.0732], ["N", 0.1667, 0.3333, 0.0732], ["N", 0.3333, 0.6667, 0.0732], ["N", 0.3333, 0.1667, 0.0732], ["N", 0.5, 0.5, 0.0732], ["N", 0.6667, 0.8333, 0.0732], ["N", 0.5, 0.0, 0.0732], ["N", 0.6667, 0.3333, 0.0732], ["N", 0.8333, 0.6667, 0.0732], ["N", 0.8333, 0.1667, 0.0732], ["Ga", 0.0, 0.5, 0.1175], ["Ga", 0.1667, 0.8333, 0.1175], ["Ga", 0.0, 0.0, 0.1175], ["Ga", 0.1667, 0.3333, 0.1175], ["Ga", 0.3333, 0.6667, 0.1175], ["Ga", 0.3333, 0.1667, 0.1175], ["Ga", 0.5, 0.5, 0.1175], ["Ga", 0.6667, 0.8333, 0.1175], ["Ga", 0.5, 0.0, 0.1175], ["Ga", 0.6667, 0.3333, 0.1175], ["Ga", 0.8333, 0.6667, 0.1175], ["Ga", 0.8333, 0.1667, 0.1175], ["N", 0.1667, 0.6667, 0.132], ["N", 0.3333, 1.0, 0.132], ["N", 0.1667, 0.1667, 0.132], ["N", 0.3333, 0.5, 0.132], ["N", 0.5, 0.8333, 0.132], ["N", 0.5, 0.3333, 0.132], ["N", 0.6667, 0.6667, 0.132], ["N", 0.8333, 1.0, 0.132], ["N", 0.6667, 0.1667, 0.132], ["N", 0.8333, 0.5, 0.132], ["N", 0.0, 0.8333, 0.132], ["N", 1.0, 0.3333, 0.132], ["Ga", 0.1667, 0.6667, 0.1763], ["Ga", 0.3333, 1.0, 0.1763], ["Ga", 0.1667, 0.1667, 0.1763], ["Ga", 0.3333, 0.5, 0.1763], ["Ga", 0.5, 0.8333, 0.1763], ["Ga", 0.5, 0.3333, 0.1763], ["Ga", 0.6667, 0.6667, 0.1763], ["Ga", 0.8333, 1.0, 0.1763], ["Ga", 0.6667, 0.1667, 0.1763], ["Ga", 0.8333, 0.5, 0.1763], ["Ga", 0.0, 0.8333, 0.1763], ["Ga", 1.0, 0.3333, 0.1763], ["N", 0.0, 0.5, 0.1907], ["N", 0.1667, 0.8333, 0.1907], ["N", 0.0, 0.0, 0.1907], ["N", 0.1667, 0.3333, 0.1907], ["N", 0.3333, 0.6667, 0.1907], ["N", 0.3333, 0.1667, 0.1907], ["N", 0.5, 0.5, 0.1907], ["N", 0.6667, 0.8333, 0.1907], ["N", 0.5, 0.0, 0.1907], ["N", 0.6667, 0.3333, 0.1907], ["N", 0.8333, 0.6667, 0.1907], ["N", 0.8333, 0.1667, 0.1907], ["Ga", 0.0, 0.5, 0.235], ["Ga", 0.1667, 0.8333, 0.235], ["Ga", 0.0, 0.0, 0.235], ["Ga", 0.1667, 0.3333, 0.235], ["Ga", 0.3333, 0.6667, 0.235], ["Ga", 0.3333, 0.1667, 0.235], ["Ga", 0.5, 0.5, 0.235], ["Ga", 0.6667, 0.8333, 0.235], ["Ga", 0.5, 0.0, 0.235], ["Ga", 0.6667, 0.3333, 0.235], ["Ga", 0.8333, 0.6667, 0.235], ["Ga", 0.8333, 0.1667, 0.235], ["N", 0.1667, 0.6667, 0.2495], ["N", 0.3333, 1.0, 0.2495], ["N", 0.1667, 0.1667, 0.2495], ["N", 0.3333, 0.5, 0.2495], ["N", 0.5, 0.8333, 0.2495], ["N", 0.5, 0.3333, 0.2495], ["N", 0.6667, 0.6667, 0.2495], ["N", 0.8333, 1.0, 0.2495], ["N", 0.6667, 0.1667, 0.2495], ["N", 0.8333, 0.5, 0.2495], ["N", 0.0, 0.8333, 0.2495], ["N", 1.0, 0.3333, 0.2495], ["H", 0.3333, 1.0, 0.2726], ["H", 0.1667, 0.1667, 0.2726], ["H", 0.3333, 0.5, 0.2726], ["H", 0.5, 0.8333, 0.2726], ["H", 0.6667, 0.6667, 0.2726], ["H", 0.6667, 0.1667, 0.2726], ["H", 0.8333, 0.5, 0.2726], ["H", 0.0, 0.8333, 0.2726], ["H", 1.0, 0.3333, 0.2726], ["O", 0.6675, 0.6141, 0.8965], ["O", 0.0059, 0.3453, 0.9083], ["Hf", 0.5959, 0.1416, 0.8255], ["O", 0.6893, 0.5558, 0.7254], ["Hf", 0.3343, 0.6941, 0.7216], ["O", 0.0867, 0.9511, 0.8336], ["O", 0.7886, 0.9389, 0.7997], ["O", 0.7456, 0.1112, 0.9082], ["Ta", 0.0437, 0.6687, 0.7661], ["O", 0.6922, 0.8504, 0.9095], ["O", 0.9743, 0.4823, 0.6758], ["O", 0.498, 0.3627, 0.8951], ["Hf", 0.8223, 0.0044, 0.9395], ["Hf", 0.1402, 0.0165, 0.9236], ["O", 0.6821, 0.0332, 0.7228], ["Ta", 0.4058, 0.243, 0.7495], ["O", 0.4158, 0.1555, 0.8325], ["Hf", 0.3098, 0.8513, 0.9349], ["O", 0.7152, 0.8502, 0.6752], ["Hf", 0.4861, 0.2991, 0.9379], ["O", 0.1796, 0.3732, 0.9584], ["O", 0.1686, 0.2162, 0.8378], ["O", 0.6966, 0.349, 0.6795], ["O", 0.3523, 0.8747, 0.7282], ["O", 0.9523, 0.6605, 0.8065], ["Ta", 0.3433, 0.2832, 0.8168], ["O", 0.1587, 0.6673, 0.9123], ["O", 0.5321, 0.567, 0.6765], ["O", 0.9465, 0.0554, 0.9023], ["O", 0.0209, 0.201, 0.7202], ["O", 0.9153, 0.1435, 0.8493], ["Hf", 0.7464, 0.9798, 0.8748], ["N", 0.8221, 0.8907, 0.7339], ["O", 0.3082, 0.0026, 0.9119], ["O", 0.7101, 0.1128, 0.7804], ["N", 0.0127, 0.3676, 0.7861], ["Hf", 0.4532, 0.5339, 0.8792], ["O", 0.0341, 0.0665, 0.7831], ["O", 0.6951, 0.6694, 0.783], ["Hf", 0.6726, 0.9148, 0.7605], ["O", 0.4443, 0.612, 0.9205], ["O", 0.5353, 0.7325, 0.7295], ["O", 0.8111, 0.1665, 0.6744], ["O", 0.7335, 0.5897, 0.838], ["O", 0.2985, 0.6734, 0.9593], ["O", 0.5249, 0.3635, 0.7824], ["Hf", 0.8508, 0.0293, 0.6992], ["O", 0.3675, 0.3488, 0.723], ["Ta", 0.6528, 0.1783, 0.7021], ["Ta", 0.6351, 0.6613, 0.9358], ["O", 0.2973, 0.1366, 0.7848], ["O", 0.8368, 0.1687, 0.9631], ["Ta", 0.4038, 0.7919, 0.8279], ["O", 0.9145, 0.5893, 0.8758], ["O", 0.018, 0.0464, 0.6748], ["N", 0.5171, 0.1802, 0.7289], ["O", 0.8261, 0.6761, 0.9522], ["O", 0.2932, 0.3755, 0.7866], ["O", 0.1412, 0.8328, 0.9567], ["O", 0.6838, 0.8228, 0.9634], ["Hf", 0.9651, 0.6445, 0.9214], ["O", 0.9769, 0.7451, 0.734], ["O", 0.2193, 0.6711, 0.7717], ["Hf", 0.8652, 0.5492, 0.7085], ["O", 0.7767, 0.4409, 0.9157], ["N", 0.5365, 0.4856, 0.9579], ["Hf", 0.3184, 0.9957, 0.7008], ["Hf", 0.664, 0.7446, 0.8199], ["Ta", 0.2069, 0.4873, 0.7828], ["Hf", 0.2014, 0.5112, 0.9287], ["Hf", 0.1987, 0.213, 0.6977], ["O", 0.3202, 0.6677, 0.6789], ["O", 0.3087, 0.1615, 0.9583], ["Hf", 0.9472, 0.7542, 0.8514], ["O", 0.0151, 0.8308, 0.8991], ["N", 0.2531, 0.8076, 0.8416], ["Hf", 0.7314, 0.5186, 0.7926], ["O", 0.5291, 0.7844, 0.7932], ["O", 0.3223, 0.1635, 0.673], ["O", 0.2099, 0.1927, 0.9019], ["O", 0.2481, 0.4497, 0.8853], ["O", 0.9796, 0.488, 0.9545], ["N", 0.8344, 0.8656, 0.8491], ["N", 0.8514, 0.4975, 0.7597], ["Ta", 0.8335, 0.3086, 0.7714], ["O", 0.1811, 0.8533, 0.6751], ["O", 0.2856, 0.5883, 0.819], ["Ta", 0.9677, 0.0334, 0.8229], ["Hf", 0.8242, 0.2963, 0.931], ["O", 0.4757, 0.9642, 0.9592], ["Hf", 0.2613, 0.9577, 0.8135], ["Ta", 0.6603, 0.6847, 0.7048], ["O", 0.5127, 0.7109, 0.8539], ["Hf", 0.696, 0.4447, 0.8748], ["O", 0.4416, 0.9611, 0.802], ["O", 0.1342, 0.8691, 0.7766], ["O", 0.2243, 0.4859, 0.737], ["O", 0.5071, 0.0465, 0.675], ["O", 0.5925, 0.9732, 0.8473], ["O", 0.6684, 0.2645, 0.8618], ["Hf", 0.085, 0.2447, 0.8818], ["O", 0.463, 0.4396, 0.8394], ["O", 0.7327, 0.3305, 0.8055], ["N", 0.2123, 0.0718, 0.7278], ["O", 0.9941, 0.0052, 0.9579], ["Hf", 0.0291, 0.944, 0.7494], ["O", 0.0658, 0.5831, 0.7251], ["O", 0.6375, 0.2743, 0.958], ["Hf", 0.0508, 0.3982, 0.7069], ["O", 0.8418, 0.3107, 0.7254], ["O", 0.1639, 0.3591, 0.6747], ["O", 0.8259, 0.6695, 0.6784]]}, "structure_after_r2scan": {"lattice_angstrom": [[9.567, 5.524, 0.0], [-9.567, 5.524, 0.0], [0.0, 0.0, 44.205]], "sites_fractional": [["Ga", 0.0005, 0.5028, 0.6347], ["Ga", 0.1686, 0.8362, 0.6344], ["Ga", 0.0072, 0.0075, 0.6338], ["Ga", 0.1698, 0.3415, 0.6326], ["Ga", 0.3336, 0.6697, 0.6375], ["Ga", 0.338, 0.1708, 0.632], ["Ga", 0.5058, 0.5105, 0.6355], ["Ga", 0.6743, 0.8378, 0.6341], ["Ga", 0.504, 0.0066, 0.6329], ["Ga", 0.674, 0.3412, 0.6367], ["Ga", 0.8372, 0.6731, 0.6361], ["Ga", 0.8353, 0.1719, 0.6327], ["N", 0.1688, 0.6686, 0.6207], ["N", 0.3366, 0.0027, 0.6189], ["N", 0.172, 0.1749, 0.619], ["N", 0.339, 0.5079, 0.6205], ["N", 0.5036, 0.8367, 0.622], ["N", 0.5075, 0.3424, 0.6217], ["N", 0.6725, 0.6719, 0.6197], ["N", 0.8383, 0.0059, 0.6195], ["N", 0.6693, 0.1742, 0.6196], ["N", 0.8359, 0.5064, 0.6206], ["N", 0.0023, 0.8381, 0.6205], ["N", 0.0018, 0.3379, 0.6193], ["Ga", 0.1672, 0.6667, 0.5765], ["Ga", 0.3333, 0.9997, 0.5754], ["Ga", 0.1669, 0.1676, 0.5754], ["Ga", 0.3348, 0.5018, 0.5763], ["Ga", 0.5, 0.833, 0.5768], ["Ga", 0.5022, 0.3356, 0.5767], ["Ga", 0.6679, 0.6671, 0.576], ["Ga", 0.834, 0.0006, 0.5757], ["Ga", 0.6669, 0.1683, 0.5757], ["Ga", 0.8335, 0.5009, 0.5765], ["Ga", 0.9998, 0.8334, 0.5763], ["Ga", 0.0002, 0.3342, 0.5756], ["N", 0.0, 0.5, 0.5615], ["N", 0.1667, 0.8333, 0.5615], ["N", 0.0, 0.0, 0.5615], ["N", 0.1667, 0.3333, 0.5615], ["N", 0.3333, 0.6667, 0.5615], ["N", 0.3333, 0.1667, 0.5615], ["N", 0.5, 0.5, 0.5615], ["N", 0.6667, 0.8333, 0.5615], ["N", 0.5, 0.0, 0.5615], ["N", 0.6667, 0.3333, 0.5615], ["N", 0.8333, 0.6667, 0.5615], ["N", 0.8333, 0.1667, 0.5615], ["Ga", 0.0, 0.5, 0.5172], ["Ga", 0.1667, 0.8333, 0.5172], ["Ga", 0.0, 0.0, 0.5172], ["Ga", 0.1667, 0.3333, 0.5172], ["Ga", 0.3333, 0.6667, 0.5172], ["Ga", 0.3333, 0.1667, 0.5172], ["Ga", 0.5, 0.5, 0.5172], ["Ga", 0.6667, 0.8333, 0.5172], ["Ga", 0.5, 0.0, 0.5172], ["Ga", 0.6667, 0.3333, 0.5172], ["Ga", 0.8333, 0.6667, 0.5172], ["Ga", 0.8333, 0.1667, 0.5172], ["N", 0.1667, 0.6667, 0.5027], ["N", 0.3333, 1.0, 0.5027], ["N", 0.1667, 0.1667, 0.5027], ["N", 0.3333, 0.5, 0.5027], ["N", 0.5, 0.8333, 0.5027], ["N", 0.5, 0.3333, 0.5027], ["N", 0.6667, 0.6667, 0.5027], ["N", 0.8333, 1.0, 0.5027], ["N", 0.6667, 0.1667, 0.5027], ["N", 0.8333, 0.5, 0.5027], ["N", 0.0, 0.8333, 0.5027], ["N", 1.0, 0.3333, 0.5027], ["Ga", 0.1667, 0.6667, 0.4585], ["Ga", 0.3333, 1.0, 0.4585], ["Ga", 0.1667, 0.1667, 0.4585], ["Ga", 0.3333, 0.5, 0.4585], ["Ga", 0.5, 0.8333, 0.4585], ["Ga", 0.5, 0.3333, 0.4585], ["Ga", 0.6667, 0.6667, 0.4585], ["Ga", 0.8333, 1.0, 0.4585], ["Ga", 0.6667, 0.1667, 0.4585], ["Ga", 0.8333, 0.5, 0.4585], ["Ga", 0.0, 0.8333, 0.4585], ["Ga", 1.0, 0.3333, 0.4585], ["N", 0.0, 0.5, 0.444], ["N", 0.1667, 0.8333, 0.444], ["N", 0.0, 0.0, 0.444], ["N", 0.1667, 0.3333, 0.444], ["N", 0.3333, 0.6667, 0.444], ["N", 0.3333, 0.1667, 0.444], ["N", 0.5, 0.5, 0.444], ["N", 0.6667, 0.8333, 0.444], ["N", 0.5, 0.0, 0.444], ["N", 0.6667, 0.3333, 0.444], ["N", 0.8333, 0.6667, 0.444], ["N", 0.8333, 0.1667, 0.444], ["Ga", 0.0, 0.5, 0.3997], ["Ga", 0.1667, 0.8333, 0.3997], ["Ga", 0.0, 0.0, 0.3997], ["Ga", 0.1667, 0.3333, 0.3997], ["Ga", 0.3333, 0.6667, 0.3997], ["Ga", 0.3333, 0.1667, 0.3997], ["Ga", 0.5, 0.5, 0.3997], ["Ga", 0.6667, 0.8333, 0.3997], ["Ga", 0.5, 0.0, 0.3997], ["Ga", 0.6667, 0.3333, 0.3997], ["Ga", 0.8333, 0.6667, 0.3997], ["Ga", 0.8333, 0.1667, 0.3997], ["N", 0.1667, 0.6667, 0.3852], ["N", 0.3333, 1.0, 0.3852], ["N", 0.1667, 0.1667, 0.3852], ["N", 0.3333, 0.5, 0.3852], ["N", 0.5, 0.8333, 0.3852], ["N", 0.5, 0.3333, 0.3852], ["N", 0.6667, 0.6667, 0.3852], ["N", 0.8333, 1.0, 0.3852], ["N", 0.6667, 0.1667, 0.3852], ["N", 0.8333, 0.5, 0.3852], ["N", 0.0, 0.8333, 0.3852], ["N", 1.0, 0.3333, 0.3852], ["H", 0.3333, 1.0, 0.3622], ["H", 0.1667, 0.1667, 0.3622], ["H", 0.3333, 0.5, 0.3622], ["H", 0.5, 0.8333, 0.3622], ["H", 0.6667, 0.6667, 0.3622], ["H", 0.6667, 0.1667, 0.3622], ["H", 0.8333, 0.5, 0.3622], ["H", 0.0, 0.8333, 0.3622], ["H", 1.0, 0.3333, 0.3622], ["Ga", 0.9961, 0.4945, 0.9978], ["Ga", 0.1615, 0.8289, 0.0002], ["Ga", 0.998, 0.9966, 0.0019], ["Ga", 0.1679, 0.3349, 0.9987], ["Ga", 0.3312, 0.6637, 1.0], ["Ga", 0.3235, 0.1591, 0.002], ["Ga", 0.4974, 0.4885, 0.9984], ["Ga", 0.6616, 0.8236, 0.0046], ["Ga", 0.4985, 0.9938, 0.0], ["Ga", 0.6549, 0.3195, 0.9972], ["Ga", 0.8295, 0.661, 0.9969], ["Ga", 0.8323, 0.1648, 0.0045], ["N", 0.1604, 0.6615, 0.0139], ["N", 0.3292, 0.9937, 0.0145], ["N", 0.1603, 0.1659, 0.0153], ["N", 0.3364, 0.4992, 0.0141], ["N", 0.4968, 0.8276, 0.0158], ["N", 0.4944, 0.3232, 0.0147], ["N", 0.6651, 0.6564, 0.0148], ["N", 0.8304, 0.9948, 0.0158], ["N", 0.6625, 0.1612, 0.0151], ["N", 0.8256, 0.4916, 0.0115], ["N", 0.9945, 0.8267, 0.014], ["N", 0.0009, 0.3339, 0.0147], ["Ga", 0.1655, 0.6657, 0.0582], ["Ga", 0.3329, 0.9991, 0.0586], ["Ga", 0.166, 0.1677, 0.059], ["Ga", 0.3345, 0.5002, 0.0581], ["Ga", 0.4988, 0.8326, 0.0593], ["Ga", 0.5001, 0.3327, 0.0585], ["Ga", 0.6667, 0.6638, 0.0587], ["Ga", 0.8334, 0.9995, 0.0597], ["Ga", 0.6651, 0.1665, 0.0589], ["Ga", 0.8319, 0.4987, 0.057], ["Ga", 0.9988, 0.8315, 0.0585], ["Ga", 0.0017, 0.3351, 0.0587], ["N", 0.0, 0.5, 0.0732], ["N", 0.1667, 0.8333, 0.0732], ["N", 0.0, 0.0, 0.0732], ["N", 0.1667, 0.3333, 0.0732], ["N", 0.3333, 0.6667, 0.0732], ["N", 0.3333, 0.1667, 0.0732], ["N", 0.5, 0.5, 0.0732], ["N", 0.6667, 0.8333, 0.0732], ["N", 0.5, 0.0, 0.0732], ["N", 0.6667, 0.3333, 0.0732], ["N", 0.8333, 0.6667, 0.0732], ["N", 0.8333, 0.1667, 0.0732], ["Ga", 0.0, 0.5, 0.1175], ["Ga", 0.1667, 0.8333, 0.1175], ["Ga", 0.0, 0.0, 0.1175], ["Ga", 0.1667, 0.3333, 0.1175], ["Ga", 0.3333, 0.6667, 0.1175], ["Ga", 0.3333, 0.1667, 0.1175], ["Ga", 0.5, 0.5, 0.1175], ["Ga", 0.6667, 0.8333, 0.1175], ["Ga", 0.5, 0.0, 0.1175], ["Ga", 0.6667, 0.3333, 0.1175], ["Ga", 0.8333, 0.6667, 0.1175], ["Ga", 0.8333, 0.1667, 0.1175], ["N", 0.1667, 0.6667, 0.132], ["N", 0.3333, 1.0, 0.132], ["N", 0.1667, 0.1667, 0.132], ["N", 0.3333, 0.5, 0.132], ["N", 0.5, 0.8333, 0.132], ["N", 0.5, 0.3333, 0.132], ["N", 0.6667, 0.6667, 0.132], ["N", 0.8333, 1.0, 0.132], ["N", 0.6667, 0.1667, 0.132], ["N", 0.8333, 0.5, 0.132], ["N", 0.0, 0.8333, 0.132], ["N", 1.0, 0.3333, 0.132], ["Ga", 0.1667, 0.6667, 0.1763], ["Ga", 0.3333, 1.0, 0.1763], ["Ga", 0.1667, 0.1667, 0.1763], ["Ga", 0.3333, 0.5, 0.1763], ["Ga", 0.5, 0.8333, 0.1763], ["Ga", 0.5, 0.3333, 0.1763], ["Ga", 0.6667, 0.6667, 0.1763], ["Ga", 0.8333, 1.0, 0.1763], ["Ga", 0.6667, 0.1667, 0.1763], ["Ga", 0.8333, 0.5, 0.1763], ["Ga", 0.0, 0.8333, 0.1763], ["Ga", 1.0, 0.3333, 0.1763], ["N", 0.0, 0.5, 0.1907], ["N", 0.1667, 0.8333, 0.1907], ["N", 0.0, 0.0, 0.1907], ["N", 0.1667, 0.3333, 0.1907], ["N", 0.3333, 0.6667, 0.1907], ["N", 0.3333, 0.1667, 0.1907], ["N", 0.5, 0.5, 0.1907], ["N", 0.6667, 0.8333, 0.1907], ["N", 0.5, 0.0, 0.1907], ["N", 0.6667, 0.3333, 0.1907], ["N", 0.8333, 0.6667, 0.1907], ["N", 0.8333, 0.1667, 0.1907], ["Ga", 0.0, 0.5, 0.235], ["Ga", 0.1667, 0.8333, 0.235], ["Ga", 0.0, 0.0, 0.235], ["Ga", 0.1667, 0.3333, 0.235], ["Ga", 0.3333, 0.6667, 0.235], ["Ga", 0.3333, 0.1667, 0.235], ["Ga", 0.5, 0.5, 0.235], ["Ga", 0.6667, 0.8333, 0.235], ["Ga", 0.5, 0.0, 0.235], ["Ga", 0.6667, 0.3333, 0.235], ["Ga", 0.8333, 0.6667, 0.235], ["Ga", 0.8333, 0.1667, 0.235], ["N", 0.1667, 0.6667, 0.2495], ["N", 0.3333, 1.0, 0.2495], ["N", 0.1667, 0.1667, 0.2495], ["N", 0.3333, 0.5, 0.2495], ["N", 0.5, 0.8333, 0.2495], ["N", 0.5, 0.3333, 0.2495], ["N", 0.6667, 0.6667, 0.2495], ["N", 0.8333, 1.0, 0.2495], ["N", 0.6667, 0.1667, 0.2495], ["N", 0.8333, 0.5, 0.2495], ["N", 0.0, 0.8333, 0.2495], ["N", 1.0, 0.3333, 0.2495], ["H", 0.3333, 1.0, 0.2726], ["H", 0.1667, 0.1667, 0.2726], ["H", 0.3333, 0.5, 0.2726], ["H", 0.5, 0.8333, 0.2726], ["H", 0.6667, 0.6667, 0.2726], ["H", 0.6667, 0.1667, 0.2726], ["H", 0.8333, 0.5, 0.2726], ["H", 0.0, 0.8333, 0.2726], ["H", 1.0, 0.3333, 0.2726], ["O", 0.6727, 0.6014, 0.8973], ["O", 0.0213, 0.3411, 0.9086], ["Hf", 0.6046, 0.1348, 0.8268], ["O", 0.692, 0.5481, 0.7245], ["Hf", 0.3412, 0.6905, 0.7217], ["O", 0.1002, 0.9396, 0.834], ["O", 0.7978, 0.9311, 0.8009], ["O", 0.7639, 0.1029, 0.9072], ["Ta", 0.0506, 0.6552, 0.7665], ["O", 0.7047, 0.8418, 0.9087], ["O", 0.9785, 0.4803, 0.6758], ["O", 0.5042, 0.3532, 0.8928], ["Hf", 0.8211, 0.9919, 0.9394], ["Hf", 0.1312, 0.008, 0.9264], ["O", 0.6876, 0.0273, 0.7228], ["Ta", 0.4096, 0.2354, 0.7496], ["O", 0.4244, 0.146, 0.8332], ["Hf", 0.3179, 0.8524, 0.9348], ["O", 0.7203, 0.8462, 0.675], ["Hf", 0.4521, 0.2482, 0.9329], ["O", 0.1881, 0.3759, 0.9586], ["O", 0.1811, 0.2025, 0.8398], ["O", 0.6995, 0.342, 0.6793], ["O", 0.3532, 0.8687, 0.7275], ["O", 0.963, 0.6467, 0.8075], ["Ta", 0.3522, 0.2733, 0.817], ["O", 0.1703, 0.6638, 0.9131], ["O", 0.534, 0.563, 0.6762], ["O", 0.9671, 0.0458, 0.9048], ["O", 0.0256, 0.1981, 0.7203], ["O", 0.929, 0.1317, 0.8508], ["Hf", 0.7553, 0.9665, 0.8739], ["N", 0.8304, 0.8861, 0.734], ["O", 0.3379, 0.0309, 0.9168], ["O", 0.7246, 0.1066, 0.7802], ["N", 0.0229, 0.3711, 0.7854], ["Hf", 0.4647, 0.5248, 0.8788], ["O", 0.0428, 0.0519, 0.7839], ["O", 0.7103, 0.6611, 0.7829], ["Hf", 0.6836, 0.9107, 0.7609], ["O", 0.4495, 0.609, 0.9189], ["O", 0.5419, 0.7282, 0.7293], ["O", 0.8171, 0.1626, 0.6744], ["O", 0.7436, 0.5778, 0.8389], ["O", 0.3098, 0.6761, 0.9592], ["O", 0.5307, 0.3545, 0.7829], ["Hf", 0.8567, 0.0243, 0.6993], ["O", 0.3738, 0.3435, 0.7232], ["Ta", 0.6579, 0.1719, 0.7021], ["Ta", 0.6376, 0.6438, 0.9371], ["O", 0.3077, 0.1247, 0.7852], ["O", 0.8361, 0.16, 0.9627], ["Ta", 0.4161, 0.7824, 0.8276], ["O", 0.9261, 0.5848, 0.8773], ["O", 0.0234, 0.0434, 0.6749], ["N", 0.5239, 0.1764, 0.7289], ["O", 0.8309, 0.668, 0.953], ["O", 0.29, 0.3537, 0.7861], ["O", 0.1496, 0.8333, 0.9568], ["O", 0.68, 0.8116, 0.9631], ["Hf", 0.9744, 0.6375, 0.9226], ["O", 0.9813, 0.7337, 0.7348], ["O", 0.2319, 0.6655, 0.7709], ["Hf", 0.8679, 0.543, 0.7088], ["O", 0.7899, 0.4321, 0.9161], ["N", 0.5288, 0.4702, 0.9564], ["Hf", 0.3222, 0.9902, 0.7001], ["Hf", 0.6758, 0.7352, 0.8195], ["Ta", 0.218, 0.4787, 0.7815], ["Hf", 0.2249, 0.5145, 0.928], ["Hf", 0.2049, 0.211, 0.6985], ["O", 0.3226, 0.6646, 0.6789], ["O", 0.2897, 0.1502, 0.9611], ["Hf", 0.9604, 0.7409, 0.8504], ["O", 0.0349, 0.8275, 0.9008], ["N", 0.2641, 0.7965, 0.8413], ["Hf", 0.7355, 0.5052, 0.7937], ["O", 0.5406, 0.7746, 0.7927], ["O", 0.3252, 0.1604, 0.6731], ["O", 0.2296, 0.1944, 0.9061], ["O", 0.2598, 0.439, 0.8844], ["O", 0.9804, 0.4826, 0.9553], ["N", 0.8474, 0.8534, 0.8493], ["N", 0.8535, 0.4882, 0.76], ["Ta", 0.8414, 0.3028, 0.7712], ["O", 0.1809, 0.8496, 0.675], ["O", 0.3005, 0.5796, 0.8175], ["Ta", 0.981, 0.022, 0.8241], ["Hf", 0.8411, 0.2911, 0.9297], ["O", 0.4801, 0.9579, 0.9598], ["Hf", 0.2729, 0.9473, 0.8128], ["Ta", 0.6644, 0.6789, 0.7043], ["O", 0.5273, 0.706, 0.8535], ["Hf", 0.7069, 0.4372, 0.8761], ["O", 0.454, 0.9526, 0.8019], ["O", 0.1409, 0.8562, 0.7767], ["O", 0.2326, 0.4796, 0.7361], ["O", 0.5108, 0.0409, 0.6751], ["O", 0.6008, 0.9653, 0.8481], ["O", 0.6792, 0.2557, 0.8631], ["Hf", 0.1002, 0.2364, 0.8833], ["O", 0.4705, 0.4379, 0.8373], ["O", 0.7403, 0.3196, 0.806], ["N", 0.2194, 0.0676, 0.7283], ["O", 0.9889, 0.9923, 0.9598], ["Hf", 0.0362, 0.9325, 0.7496], ["O", 0.0702, 0.574, 0.7257], ["O", 0.6152, 0.2596, 0.9564], ["Hf", 0.0543, 0.3932, 0.7067], ["O", 0.8458, 0.3062, 0.725], ["O", 0.1685, 0.3547, 0.6746], ["O", 0.8304, 0.6653, 0.6784]]}, "definitions": "The barrier for holes is the channel's valence edge less the insulator's, and that for electrons is the insulator's conduction edge less the channel's. By our own rule, the glass's valence edge passes over one filled level for every 20 anions, which in oxides usually puts it 0.2 to 0.7 eV under the highest, and with nitrogen can put it further. Its conduction edge passes over up to as many empty levels that are spread over fewer than ten atoms.", "run_times": ["r²SCAN and HSE06 on the channel's crystal (4 atoms): 11 s on 16 vCPUs (Intel Xeon).", "melt, quench and vibrations of the glass with PET-MAD, 6 runs (101 atoms): 1,751 to 3,455 s each on 4 vCPUs (AMD EPYC).", "r²SCAN relaxation of the glass in the DFT code, 6 runs (101 atoms): 184 to 347 s each on 16 vCPUs (Intel Xeon).", "levels of the glass in the DFT code, once with HSE06 and twice with dielectric-dependent PBE0, 6 runs (101 atoms): 477 to 1,176 s each on 16 vCPUs (Intel Xeon).", "melt and quench of the insulator on the channel with PET-MAD, 10 runs (280 atoms): 1,127 to 1,305 s each on 16 vCPUs (AMD EPYC).", "r²SCAN relaxation of the stack in the DFT code, 10 runs (370 atoms): 447 to 1,596 s each on 16 vCPUs (Intel Xeon)."]}